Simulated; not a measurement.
{"formula": "UO2(C2O4)·3H2O", "space_group": "P2_1/c", "property": "band gap", "method": {"name": "HSE06, without phonons or spin–orbit coupling, but for the values that name the coupling", "program": "dft", "known_error": ""}, "notes": ["The change that spin–orbit coupling makes to the gap is from HSE06 made self-consistent with it.", "HSE06's band edges weren't searched for again with the coupling, so its gap with that may really be narrower.", "Coordinates of k are in the reciprocal axes of the conventional cell.", "The remaining notes are on the crystal's structure and ground state.", "A real form can lie above another if it is made at high pressure or temperature. DFT can also misrank two forms, as r²SCAN puts rutile above anatase, and hcp Co above bcc."], "caution": "The crystal's structure or ground state is in some doubt; see the notes after the results.", "values": {"band_gap_eV": 4.33, "gap_type": "direct", "valence_top_at": "Γ", "conduction_bottom_at": "Γ", "least_direct_gap_eV": 4.33, "band_gap_with_spin_orbit_eV": 4.08, "least_direct_gap_with_spin_orbit_eV": 4.08}, "structure": {"cell": {"a": 5.478, "b": 17.014, "c": 9.617, "beta": 110.88}, "sites": [["U", "4e", 0.002, 0.0673, 0.2464], ["H", "4e", 0.0695, 0.747, 0.2673], ["H", "4e", 0.142, 0.2182, 0.1536], ["H", "4e", 0.2608, 0.2406, 0.4443], ["H", "4e", 0.407, 0.1833, 1.0173], ["H", "4e", 0.2387, 0.646, 0.7749], ["H", "4e", 0.427, 0.717, 0.8298], ["C", "4e", 0.4685, 0.5414, 0.9677], ["C", "4e", 0.4683, 0.0406, 0.9638], ["O", "4e", 0.0648, 0.2041, 0.2287], ["O", "4e", 0.1872, 0.5818, 0.1401], ["O", "4e", 0.1864, 0.0581, 0.1289], ["O", "4e", 0.322, 0.2698, 0.537], ["O", "4e", 0.2601, 0.5488, 0.8578], ["O", "4e", 0.2716, 0.0462, 0.8478], ["O", "4e", 0.2644, 0.7004, 0.7511], ["O", "4e", 0.3787, 0.5955, 0.4715], ["O", "4e", 0.3703, 0.0942, 0.471]], "relaxed_in": "r²SCAN+rVV10", "starting_structure": "a measured one from the Crystallography Open Database"}, "ground_state": {"method": "r²SCAN+rVV10", "program": "dft", "energy_above_hull_meV_per_atom": 54, "band_gap_eV": 2.53, "band_gap_with_spin_orbit_eV": 2.25, "magnetic_order": "none"}, "notes_on_the_results": {"notes": ["The conduction bands are as low at the zone-boundary point k = (0.5, 0, −0.5), to within 0.01 eV.", "A uranyl group also absorbs light from about 2.5 eV (Skrodzki et al., 2018, Sci. Rep. 8, 11629), by an excitation within the group, which a band gap leaves out.", "The remaining notes are on the crystal's structure and ground state.", "The crystal's relaxation moved far from the starting structure.", "Another structure of this formula, one from the Materials Project in space group P2_1/c too but with its atoms arranged differently, lies 15 meV per atom below the crystal.", "The ground state's band edges weren't searched for again with spin–orbit coupling, so its gap with that may be too wide."]}, "run_times": {"this_property": ["HSE06 single point with band energies, 2 runs (72 atoms): 2.5 min (6 k-points, bands at 2 k-points) and 7.6 min (12 k-points, bands at 7 k-points) on 32 vCPUs (AMD EPYC).", "HSE06+SOC single point with band energies (72 atoms, 6 k-points, bands at 2 k-points): 18 min on 32 vCPUs (Intel Xeon).", "Together these used 15 vCPU-hours."]}}